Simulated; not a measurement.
{"formula": "CaLaBiTe", "space_group": "R3m", "property": "refractive index and optical absorption", "method": {"name": "r²SCAN+rVV10 by independent particles, moved to HSE06's gap, without excitons, local fields, phonons or spin–orbit coupling", "program": "dft", "known_error": "In our tests on 54 crystals with direct gaps over 1.2 eV, it missed the refractive index measured below the gap by 3% on average, while Abbe numbers were about a quarter too high, and absorption near the edge was often only half the measured."}, "notes": ["The onsets share the error of HSE06's gap. In our tests on 56 compounds of Tl, Pb or Bi, HSE06 without spin–orbit coupling missed the measured gap by 0.5 eV on average, and was usually too wide.", "Coordinates of k are in the reciprocal axes of the conventional cell.", "The remaining notes are on the crystal's structure and ground state.", "The ground state's two gaps alone don't show whether spin–orbit coupling has inverted the bands.", "Without spin–orbit coupling, the gap in r²SCAN+rVV10 of a compound of Pb, Bi or Po can be far wider than the real one, as it is in PbTe and Bi₂Te₃.", "With spin–orbit coupling a gap in r²SCAN+rVV10 is usually too narrow, unless the bands are inverted, so it needn't be nearer the real one than the gap without."], "caution": "Some of these results are doubtful; see the notes after them.", "structure": {"cell": {"a": 4.63, "c": 22.344}, "sites": [["Ca", "3a", 0, 0, 0], ["La", "3a", 0, 0, 0.4948], ["Bi", "3a", 0, 0, 0.7472], ["Te", "3a", 0, 0, 0.2498]], "relaxed_in": "r²SCAN+rVV10", "starting_structure": "a calculated one from the Alexandria database"}, "values": {"refractive_index_at_long_wavelengths": 3.2, "electronic_permittivity": 10.3, "refractive_index_at_589_nm": 3.86, "refractive_index_at_589_nm_by_polarisation": {"across c": 3.91, "along c": 3.76}, "birefringence_at_long_wavelengths": 0.095, "birefringence_at_589_nm": 0.156, "abbe_number": null, "onset_of_direct_absorption_at_1_per_μm_eV": 1.38, "onset_above_band_gap_eV": 0.74, "onset_of_direct_absorption_at_10_per_μm_eV": 1.62, "direct_absorption_at_589_nm_per_μm": 27, "efficiency_of_an_ideal_solar_cell_0.5_μm_thick_by_direct_absorption_percent": 10.8}, "ground_state": {"method": "r²SCAN+rVV10", "program": "dft", "energy_above_hull_meV_per_atom": 68, "magnetic_order": "none"}, "notes_on_the_results": {"notes": ["Every transition is moved up by 0.24 eV, which makes the least direct gap 1.38 eV, as in HSE06. The band gap in HSE06 is 0.64 eV, and without phonons nothing is absorbed between the two.", "The transition across r²SCAN+rVV10's least direct gap, at the zone-boundary point k = (0, 0.5, 1), is allowed: its Kane energy 2|p|²/m is 1.05 eV, as a mean over polarisations (1.6 across c and 0.00 along c).", "Some polarisation reaches 1 per μm at 1.38 eV, and at 1.49 eV all of them do, a spread of 0.12 eV. By axis, it is first reached at 1.38 eV across c and 1.49 eV along c.", "Up to 8 eV, the mean ε₂, smoothed by 0.1 eV, has peaks of 10 at 2.3 eV, 9.5 at 3.3 eV and 11 at 4.9 eV.", "Light of 589 nm lies above the direct gap, so the index there is the real part of a complex one, which we haven't tested and which can change fast with the wavelength. The mean index doesn't rise from 656 nm to 486, where it is 3.83 and 2.95, so it has no Abbe number.", "Sunlight (AM1.5G) offers 61.1 mA/cm² above the band gap of 0.64 eV, of which a film 500 nm thick on a mirror, with no reflection at its front, absorbs 33.3 by direct transitions. With only the radiative loss of a perfect absorber with that gap, a film's efficiency would be 10.8%. With so indirect a gap a real film also absorbs with a phonon's help, as silicon does, and could be far more efficient.", "If p, d or f levels of Bi and Te form a band edge, spin–orbit coupling mixes them, which can shrink the spread between polarisations. r²SCAN+rVV10 misplaces the f levels of La, so the transitions from or to them are unreliable.", "Spin–orbit coupling, which is left out, narrows the least direct gap by 0.41 eV, and may move the onsets by as much. A solar cell's efficiency could be far from this one."]}, "run_times": {"this_property": ["HSE06 single point with band energies (4 atoms, 108 k-points, bands at 1 k-point): 14 s on 16 vCPUs (AMD EPYC).", "r²SCAN+rVV10 single point with independent-particle optics (4 atoms, 256 k-points, 68 bands, k·p interpolation between the k-points): 39 s on 4 vCPUs (AMD EPYC).", "r²SCAN+rVV10 single point with independent-particle optics (4 atoms, 256 k-points, 1 k-point for the optics, 25 empty bands): 24 s on 4 vCPUs (AMD EPYC).", "Together these used 7.9 vCPU-minutes."]}}